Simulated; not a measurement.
{"formula": "Sr2Rh5B4", "space_group": "Fmmm", "property": "electric field gradients and quadrupole couplings", "method": {"name": "r²SCAN", "program": "dft", "known_error": "In our tests on 74 crystals, 83 quadrupole couplings of various elements lay typically 10% from the measured ones, and within 25% four times in five, though small ones can be far off."}, "notes": ["The gradients are for atoms at rest. Vzz is the tensor's principal value of largest size. A coupling is the size of eQVzz/h, for the isotope's tabulated quadrupole moment Q (Stone, IAEA, INDC(NDS)-0833, 2021). A site's number counts its element's sites in the structure's order."], "caution": "Some of these results are doubtful; see the notes after them.", "structure": {"cell": {"a": 5.539, "b": 10.062, "c": 11.258}, "sites": [["Sr", "8i", 0, 0, 0.3562], ["Rh", "4a", 0, 0, 0], ["Rh", "8e", 0.25, 0.25, 0], ["Rh", "8f", 0.25, 0.25, 0.25], ["B", "16m", 0, 0.1649, 0.1282]], "relaxed_in": "r²SCAN", "starting_structure": "a calculated one from the Materials Project"}, "values": {"sites": {"Sr": {"Vzz_1e21_V_per_m2": -8.79, "asymmetry": 0.97, "isotope": "87Sr", "quadrupole_coupling_size_MHz": 64.8, "highest_NQR_line_MHz": 9.93}, "Rh1": {"Vzz_1e21_V_per_m2": 6.74, "asymmetry": 0.79}, "Rh2": {"Vzz_1e21_V_per_m2": 4.58, "asymmetry": 0.43}, "Rh3": {"Vzz_1e21_V_per_m2": 8.84, "asymmetry": 0.18}, "B": {"Vzz_1e21_V_per_m2": 0.64, "asymmetry": 0.64, "Vzz_axis": "at 84° to its shortest bond (to Rh)", "isotope": "11B", "quadrupole_coupling_size_MHz": 0.633, "highest_NQR_line_MHz": 0.337}}}, "ground_state": {"method": "r²SCAN", "program": "dft", "energy_above_hull_meV_per_atom": 1, "magnetic_order": "none"}, "notes_on_the_results": {"notes": ["By Löwdin's projections, B's p orbital along the axis of Vzz holds 0.77 electrons, and the two across it 0.84 each on average. These counts move charge from anions to cations, so they compare only between sites with like neighbours, and to about 0.03 electron. So small an imbalance says little about the gradient.", "At Sr, Rh1, Rh2 and Rh3, a coarser mesh of k-points may change the gradient by up to a quarter, or by 0.04 × 10²¹ V/m² where it is small.", "Where the asymmetry is near 1, Vzz's sign and axis say little."]}, "run_times": {"this_property": ["r²SCAN single point with electric field gradients, 2 runs (11 atoms): 10 s (1,372 k-points) and 10 s (640 k-points) on 16 vCPUs.", "r²SCAN single point (11 atoms, 640 k-points): 15 s on 16 vCPUs (AMD EPYC).", "Together these used 9.3 vCPU-minutes."]}}